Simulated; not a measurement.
{"formula": "CrNbO4", "space_group": "C2/m", "property": "Bader charges", "method": {"name": "r²SCAN+U (U = 1 eV on Cr), with Bader's analysis of the density", "program": "our DFT code", "known_error": "In our tests on over 100 crystals, our DFT code's and VASP's mean charges of an element differed by 0.01 e in the median, and by about 0.3 e at most, in perchlorates, where our DFT code's match a calculation with all the electrons."}, "notes": ["Sites are numbered by element in the order of the structure's list, and are given only where an element's atoms differ by 0.05 e or more.", "A Bader charge is not an oxidation state: in a salt it's usually smaller, and in an alloy it also counts how the atoms share the space.", "Our own script averages the atoms' charges, and gives any maximum of the density on a bond between two like atoms of a non-metal or metalloid to those atoms.", "The remaining notes are on the crystal's structure and ground state.", "In our tests on oxides, the gap in r²SCAN with a U missed measured ones by 0.5 eV on average, and was about as often too wide as too narrow.", "r²SCAN+U can choose the wrong magnetic order, or give one to a crystal that really has none."], "values": {"mean_charges_e": {"Cr": 1.92, "Nb": 2.84, "O": -1.19}, "charges_of_unlike_sites_e": {"O1": -1.2, "O2": -1.09, "O3": -1.25, "O4": -1.22}, "mean_basin_volumes_Å3": {"Cr": 7.8, "Nb": 9.6, "O": 14.1}}, "structure": {"cell": {"a": 12.337, "b": 3.871, "c": 6.605, "beta": 107.78}, "sites": [["Cr", "4i", 0.204, 0, 0.32], ["Nb", "4i", 0.1044, 0, 0.7305], ["O", "4i", 0.0545, 0, 0.3624], ["O", "4i", 0.1423, 0, 0.0143], ["O", "4i", 0.2606, 0, 0.643], ["O", "4i", 0.3631, 0, 0.3008]], "relaxed_in": "r²SCAN+U (U = 1 eV on Cr)", "starting_structure": "a calculated one from the Open Quantum Materials Database"}, "ground_state": {"method": "r²SCAN+U", "program": "our DFT code", "energy_above_hull_meV_per_atom": 0, "magnetic_order": "antiferromagnetic"}, "run_times": {"this_property": ["Our DFT code, r²SCAN+U single point with Bader charges (24 atoms, 144 k-points, spin-polarised): 27 s on 16 vCPUs (AMD EPYC)."]}}